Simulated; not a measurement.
{"formula": "La2Ta3O8S2", "space_group": "Pnnm", "property": "elastic stiffness", "method": {"name": "r²SCAN, from the stresses under strains of about 1% with the atoms relaxed, at 0 K", "program": "dft", "known_error": "In our tests of r²SCAN on semiconductors and insulators without moments, the bulk modulus was typically 6% from the measured one (167 crystals), and the shear modulus 4%, mostly too high (57)."}, "notes": ["The constants are the independent ones, in Voigt's notation, with x along a and y in the plane of a and b.", "The first three moduli are a polycrystal's, as Hill's means of Reuss's and Voigt's bounds, and they give the sound speeds and the Debye temperature. The hydrostatic bulk modulus is a single crystal's, in the limit of zero pressure. The minimum conductivity is Cahill's estimate of what vibrations alone would carry in the same solid fully disordered, at high temperature, and isn't the crystal's.", "An elastically stable crystal can still have unstable vibrations.", "The values leave out spin–orbit coupling.", "The remaining notes are on the crystal's structure and ground state.", "The gap in r²SCAN is typically 20 to 30% too narrow, by our tests."], "values": {"bulk_modulus_GPa": 149, "shear_modulus_GPa": 70.1, "young_modulus_GPa": 182, "poisson_ratio": 0.3, "elastically_stable": true, "elastic_constants_GPa": {"C11": 285, "C12": 94.0, "C13": 84.4, "C22": 179, "C23": 116, "C33": 335, "C44": 73.5, "C55": 74.5, "C66": 50.6}, "density_g_per_cm3": 7.51, "hydrostatic_bulk_modulus_GPa": 145, "bulk_modulus_bounds_GPa": [145, 154], "shear_modulus_bounds_GPa": [66.9, 73.4], "universal_anisotropy_index": 0.55, "bulk_over_shear_modulus": 2.13, "young_moduli_along_x_y_z_GPa": [233, 123, 258], "linear_compressibilities_along_x_y_z_per_TPa": [1.9, 3.82, 1.19], "longitudinal_sound_speed_km_per_s": 5.69, "transverse_sound_speed_km_per_s": 3.06, "mean_sound_speed_km_per_s": 3.41, "debye_temperature_K": 413, "minimum_lattice_thermal_conductivity_W_per_m_K": 1.1}, "structure": {"cell": {"a": 9.893, "b": 11.83, "c": 7.657}, "sites": [["La", "4g", 0.2055, 0.3353, 0], ["La", "4g", 0.2713, 0.8449, 0], ["Ta", "4e", 0, 0, 0.287], ["Ta", "8h", 0.1365, 0.5809, 0.2502], ["O", "4g", 0.1332, 0.554, 0], ["O", "4g", 0.3493, 0.0498, 0], ["O", "8h", 0.0558, 0.3976, 0.2559], ["O", "8h", 0.1969, 0.9756, 0.2656], ["O", "8h", 0.2129, 0.7226, 0.25], ["S", "4g", 0.0195, 0.1327, 0], ["S", "4g", 0.4822, 0.6536, 0]], "relaxed_in": "r²SCAN", "starting_structure": "a calculated one from the Materials Project"}, "ground_state": {"method": "r²SCAN", "program": "dft", "energy_above_hull_meV_per_atom": 0, "magnetic_order": "none"}, "run_times": {"this_property": ["r²SCAN relaxation in a fixed cell for the elastic constants, 5 runs (60 atoms, 24 k-points): from 56 s to 2.2 min (both of those: 6 steps) on 16 vCPUs, summing to 7.3 min.", "r²SCAN relaxation in a fixed cell for the elastic constants (60 atoms, 24 k-points, 7 steps): 6 s on one H100 GPU.", "r²SCAN relaxation in a fixed cell for the elastic constants (60 atoms, 24 k-points, 4 steps): 2.1 min on 4 vCPUs (Intel Xeon 6975P-C).", "Together these used 2.1 vCPU-hours and 6 s of an H100."]}}